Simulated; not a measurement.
{"formula": "FeAl3Si2", "space_group": "Pbcn", "property": "lattice thermal conductivity", "of": {"temperature_K": 300}, "method": {"name": "the phonons' Boltzmann equation with three-phonon, four-phonon and isotope scattering but none by electrons, and wave-like tunnelling between branches, on forces from r²SCAN", "program": "The DFT code, phono3py 4.13 and FourPhonon 1.3, with our own scripts for the force constants", "known_error": "In our test on six metals, against the lattice's part in published calculations that have the electrons' scattering, three came within 15% and three were about 2 to 4 times too high, and four carbides and nitrides that we checked for their high values were 4 to 9 times too high."}, "notes": ["The crystal is taken as perfectly ordered, and any mixing of its elements on one kind of site, as in a solid solution, would usually lower the conductivity, and greatly if their masses differ widely.", "The conductivity is a mean over directions, for the perfect lattice as it is at 0 K, whether or not that survives to this temperature.", "The force constants were fitted to the forces in 58 randomly displaced supercells, without the long-range forces of Born charges, which need a gap.", "In r²SCAN the crystal has no gap, or one of under 0.1 eV. Heat that electrons carry, which is most of a good metal's, is left out, and so is their scattering of phonons. In our test, InAs, InSb and black phosphorus, whose calculated gaps are under 0.1 eV, came within 13% of their measured conductivities. Cu, TiC and θ-TaN came within 15% of the lattice's part in published calculations that have that scattering, but W was 4 times as high. Al was about 2 to 3.5 times as high as published even without it. TiN, HfN, TaC and NbC, which were checked for their high values, were 4 to 9 times as high as published lattice parts.", "The strongest bonds set the cubic forces' share, which says little of a loosely held atom.", "The carriers' medians are weighted by the heat that each mode carries, and that of the free path needn't be the product of the other two. These medians follow whichever modes still carry the heat, so more scattering can raise them.", "Branches are counted from the lowest at each wavevector.", "The phonons' mesh has 245 wavevectors, and a listed mode's share of the heat is that of all its equivalent wavevectors together. The modes nearest Γ also stand for the longer waves that the mesh misses, so their shares, and those of the lowest frequencies, depend on the mesh.", "Tunnelling between branches is in the conductivity, and is left out of the shares of the heat and of the medians. Tunnelling isn't calculated again for any figure in grains, with one isotope or without four-phonon scattering.", "The grains' walls are taken to scatter every phonon.", "The heat capacity and the diffusivity too are the vibrations' alone.", "The supercells' electrons are smeared by 0.2 eV, which weakens any anomaly that comes from the Fermi surface.", "Wavevectors q are in the reciprocal axes of the conventional cell.", "The remaining notes are on the crystal's structure and ground state.", "r²SCAN puts the magnetic metals Cr, Fe and Co too low in energy beside many of their compounds, so one that has been made can seem unstable, most of all where that element is among its competing phases."], "values": {"conductivity_W_per_m_K": 5.9, "conductivity_by_axis_W_per_m_K": {"a": 6.1, "b": 6.0, "c": 5.8}, "isotopically_pure_conductivity_W_per_m_K": 6.0, "conductivity_in_100_nm_grains_W_per_m_K": 4.1, "lattice_thermal_diffusivity_mm2_per_s": 2.4, "isochoric_heat_capacity_MJ_per_m3_K": 2.5, "heat_carriers": {"median_free_path_nm": 39, "median_speed_km_per_s": 4.4, "median_lifetime_ps": 7.5, "percent_of_heat_capacity_that_carries_half_the_heat": 0.54}, "frequency_below_which_heat_is_carried_cm-1": {"50%": 83, "90%": 217}, "percent_of_heat_by_frequency_cm-1": {"0 to 100": 66, "100 to 150": 17, "150 to 200": 6, "200 to 250": 4, "250 to 300": 4, "over 300": 3}, "percent_of_heat_by_branch": {"1": 21, "2": 25, "3": 25, "4": 3, "5": 4, "6": 3, "7 to 72": 19}, "modes_that_carry_the_most_heat": [{"branch": 3, "at": "q = (1/7, 0, 0)", "equivalent_wavevectors": 2, "frequency_cm-1": 65, "speed_km_per_s": 7.9, "lifetime_ps": 19, "percent_of_heat": 4.3}, {"branch": 3, "at": "q = (0, 1/7, 0)", "equivalent_wavevectors": 2, "frequency_cm-1": 64, "speed_km_per_s": 7.9, "lifetime_ps": 19, "percent_of_heat": 4.2}, {"branch": 3, "at": "q = (0, 0, 1/5)", "equivalent_wavevectors": 2, "frequency_cm-1": 59, "speed_km_per_s": 8.0, "lifetime_ps": 16, "percent_of_heat": 3.1}, {"branch": 3, "at": "q = (1/7, 1/7, 0)", "equivalent_wavevectors": 4, "frequency_cm-1": 86, "speed_km_per_s": 7.1, "lifetime_ps": 10, "percent_of_heat": 3.1}, {"branch": 3, "at": "q = (0, 1/7, 1/5)", "equivalent_wavevectors": 4, "frequency_cm-1": 83, "speed_km_per_s": 7.4, "lifetime_ps": 9.9, "percent_of_heat": 3.0}, {"branch": 3, "at": "q = (1/7, 1/7, 1/5)", "equivalent_wavevectors": 8, "frequency_cm-1": 100, "speed_km_per_s": 6.5, "lifetime_ps": 6.8, "percent_of_heat": 2.9}, {"branch": 2, "at": "q = (1/7, 1/7, 1/5)", "equivalent_wavevectors": 8, "frequency_cm-1": 65, "speed_km_per_s": 4.6, "lifetime_ps": 12, "percent_of_heat": 2.6}, {"branch": 3, "at": "q = (1/7, 0, 1/5)", "equivalent_wavevectors": 4, "frequency_cm-1": 83, "speed_km_per_s": 7.2, "lifetime_ps": 8.6, "percent_of_heat": 2.5}], "heat_capacity_weighted_anharmonic_linewidth_percent_of_frequency": 1.6, "cubic_forces_at_classical_thermal_displacements_percent_of_harmonic": 16, "four_phonon_percent_of_heat_carrying_phonons_scattering": 4, "tunnelling_percent_of_conductivity": 9}, "structure": {"cell": {"a": 6.022, "b": 6.025, "c": 9.408}, "sites": [["Fe", "4c", 0, 0.0118, 0.25], ["Al", "4a", 0, 0, 0], ["Al", "8d", 0.1397, 0.3675, 0.1366], ["Si", "8d", 0.1636, 0.3275, 0.8451]], "relaxed_in": "r²SCAN", "starting_structure": "a calculated one from the Materials Project"}, "ground_state": {"method": "r²SCAN", "program": "dft", "energy_above_hull_meV_per_atom": 16, "magnetic_order": "none"}, "notes_on_the_results": {"notes": ["The conductivity would be 3% higher without four-phonon scattering, and unchanged in the relaxation-time approximation.", "Our own correction for the longest sound waves, which phono3py's mesh samples poorly, gives 17% of the conductivity.", "A separate calculation of its harmonic spectrum, by frozen waves, found no imaginary mode at its own wavevectors."]}, "run_times": {"this_property": ["Drawing of randomly displaced supercells: 2 s on 4 vCPUs (AMD EPYC).", "r²SCAN single point, 62 runs: from 17 s (72 atoms, 18 k-points) to 2.3 min (120 atoms, 48 k-points) on 16 vCPUs (AMD EPYC), summing to 41 min.", "phono3py and FourPhonon, phonon Boltzmann transport with three-phonon scattering and randomly sampled four-phonon processes, after a fit of force constants to given forces (24 atoms, 245 three-phonon q-points): 6.7 min on 16 vCPUs (AMD EPYC).", "Together these used 13 vCPU-hours."]}}